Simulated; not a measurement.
{"formula": "Tl6SBr4", "space_group": "P4/mnc", "property": "lattice thermal conductivity", "of": {"temperature_K": 600}, "method": {"name": "the phonons' Boltzmann equation with three-phonon, four-phonon and isotope scattering, and wave-like tunnelling between branches, on forces from r²SCAN+rVV10", "program": "The DFT code, phono3py 4.13 and FourPhonon 1.3, with our own scripts for the force constants", "known_error": "In our tests near 300 K, some in PBEsol, crystals that were too anharmonic for this method or had imaginary modes came out at 0.3 to 4 times the measured value."}, "notes": ["The crystal is taken as perfectly ordered, and any mixing of its elements on one kind of site, as in a solid solution, would usually lower the conductivity, and greatly if their masses differ widely.", "An element's sites are numbered in the order in which the structure lists them.", "Wavevectors q are in the reciprocal axes of the conventional cell.", "The vibrations are calculated without spin–orbit coupling, which can shift them with such heavy atoms.", "The remaining notes are on the crystal's structure and ground state.", "Without spin–orbit coupling, the gap in r²SCAN+rVV10 of a halide of Tl or Pb is typically about 10% too narrow.", "With spin–orbit coupling a gap in r²SCAN+rVV10 is usually too narrow, so it needn't be nearer the real one than the gap without."], "caution": "Some of these results are doubtful; see the notes after them.", "structure": {"cell": {"a": 8.625, "c": 9.327}, "sites": [["Tl", "4e", 0, 0, 0.3053], ["Tl", "8h", 0.1152, 0.3219, 0], ["S", "2a", 0, 0, 0], ["Br", "8g", 0.1628, 0.6628, 0.25]], "relaxed_in": "r²SCAN+rVV10", "starting_structure": "a calculated one from the Materials Project"}, "values": {"conductivity_W_per_m_K": null}, "ground_state": {"method": "r²SCAN+rVV10", "program": "dft", "energy_above_hull_meV_per_atom": 0, "magnetic_order": "none"}, "notes_on_the_results": {"notes": ["The conductivity isn't settled, since in displacements as large as thermal motion's at 600 K the cubic forces are 43.5% of the harmonic ones, and we trust force constants of the lattice at rest only up to 30%. The fitted force constants give no imaginary phonon.", "Its phonons' widths are on average 23.2% of their frequencies, counting none as over 100%, where we trust this perturbation theory only up to 8%. Without four-phonon scattering, whose calculated rates are unsure once they are so high, the mean width would be 14.3%. The solution itself came to 0.22 W/(m K), as a mean over directions. That and the figures below may be far off, and count as no values. In our tests, crystals that were too anharmonic mostly came out at 0.4 to 0.9 times their measured conductivities, but CuI at 4 times. The force constants were fitted to the forces in 62 randomly displaced supercells, with Born charges found by perturbation theory with r²SCAN.", "By direction, the solution came to 0.21 W/(m K) in the plane of a and b, and 0.23 along c.", "The heat capacity is 1.31 MJ/(m³ K). In displacements as large as classical thermal motion's, the cubic forces are 43% of the harmonic ones. The strongest bonds set that figure, which says little of a loosely held atom. Over all the modes, most of which carry little heat, the phonons' widths are on average 23.2% of their frequencies, and would be 14.3% without four-phonon scattering. Four-phonon collisions make 35% of the scattering of those that carry the heat.", "Half of the heat is carried by phonons below 22 cm⁻¹, and nine tenths below 203, in a spectrum that reaches 229 and whose widest gap runs from 109 to 174. Half is carried by free paths of over 1.0 nm, in modes that hold 3.3% of the heat capacity. Half is carried by phonons that are faster than 0.97 km/s, and half by those that live longer than 1.5 ps. These medians follow whichever modes still carry the heat, so more scattering can raise them.", "By frequency, in steps of 25 cm⁻¹ from zero, the shares of the heat are 55, 17, 4, 4, 0, 0, 0, 9 and 11%. By branch, counted from the lowest at each wavevector, the first 6 carry 16, 20, 7, 9, 4 and 1%, and the other 60 together 43%.", "These are the 8 modes with the largest shares of the heat on this mesh of 343 wavevectors, each with its number of equivalent wavevectors, its frequency, speed and lifetime, and their joint share: branch 2 at q = (1/7, 0, 0), ×4, 7 cm⁻¹, 1.2 km/s, 20 ps, 4.8%; branch 1 at q = (1/7, 0, 1/7), ×8, 9 cm⁻¹, 1.1 km/s, 10 ps, 3.4%; branch 4 at q = (1/7, 1/7, 0), ×4, 16 cm⁻¹, 1.9 km/s, 4.8 ps, 2.4%; branch 2 at q = (1/7, 0, 1/7), ×8, 9 cm⁻¹, 1.2 km/s, 6.2 ps, 2.3%; branch 1 at q = (1/7, 0, 0), ×4, 6 cm⁻¹, 1.1 km/s, 10 ps, 2.1%; branch 4 at q = (1/7, 1/7, 1/7), ×8, 20 cm⁻¹, 1.8 km/s, 2.3 ps, 1.8%; branch 1 at q = (1/7, 1/7, 1/7), ×8, 10 cm⁻¹, 0.97 km/s, 6.8 ps, 1.6%; branch 1 at q = (1/7, 1/7, 0), ×4, 8 cm⁻¹, 1.0 km/s, 10 ps, 1.5%. The modes nearest Γ also stand for the longer waves that the mesh misses, so their shares, and those of the lowest frequencies, depend on the mesh. The four-phonon rates are sampled at random, so the lifetime and share of a mode that is scattered mostly that way can be far off.", "It would be 29% higher without four-phonon scattering, the same with one isotope of each element, and the same by relaxation times, which treat every collision as resisting the flow. Tunnelling between modes gives 62% of it, or 0.13 W/(m K), which is left out of the shares of the heat above. Our own correction for the longest sound waves, which phono3py's mesh samples poorly, gives 4% of the conductivity. In grains of 100 nm, whose walls scatter every phonon, it is 0.21 W/(m K), or 95% as much. That includes 0.13 W/(m K) of tunnelling, which was calculated again with the walls' scattering added to the modes' widths. Of the heat in those grains, tunnelling aside, half is carried below 23 cm⁻¹ and nine tenths below 204, and the lowest three branches carry 41%. With tunnelling, the conductivity within such a grain is 0.21 W/(m K) along a, 0.21 along b and 0.22 along c. Tunnelling isn't calculated again for the mean values without four-phonon scattering and with one isotope of each element, but is held at 0.13 W/(m K).", "By the fitted force constants, the lowest optical mode at Γ is 15 cm⁻¹, with 74% of its kinetic energy on Tl (59% on Tl1 and 15% on Tl2) and 26% on Br; and the lowest mode of the waves that double the cell, at M, is 9 cm⁻¹, with 71% of its kinetic energy on Tl (54% on Tl1 and 18% on Tl2) and 29% on Br. Under 40 cm⁻¹ the fit can be off by tens of cm⁻¹, and can hide a weak instability. A mode can be low because its atoms are heavy, so these shares needn't show which atom is held most loosely.", "At 600 K its phonons are strongly damped. Heat then also shifts their frequencies, which is left out, and can change the value by a third or more.", "A separate calculation of its harmonic spectrum, by frozen waves, found no imaginary mode at its own wavevectors."]}, "run_times": {"this_property": ["Drawing of randomly displaced supercells: 2 s on 4 vCPUs (AMD EPYC).", "r²SCAN+rVV10 single point, 66 runs: from 13 s (88 atoms, 2 k-points) to 73 s (110 atoms, 2×2×2 k-mesh) on 16 vCPUs (AMD EPYC), summing to 30 min.", "r²SCAN DFPT permittivity and Born charges with their ground state (22 atoms, 36 k-points, 5×5×5 k-mesh for the density and further k-points of its own for the field's response): 1.9 min on 16 vCPUs (AMD EPYC).", "phono3py and FourPhonon, phonon Boltzmann transport with three-phonon scattering and randomly sampled four-phonon processes, after a fit of force constants to given forces (22 atoms, 343 three-phonon q-points): 2.9 min on 16 vCPUs (AMD EPYC).", "Together these used 9.2 vCPU-hours."]}}